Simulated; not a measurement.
{"formula": "RbMg(CO3)2", "space_group": "C2/c", "property": "orbital make-up of the electronic states", "method": {"name": "r²SCAN, with Löwdin's projections of the states", "program": "our DFT code", "known_error": "In our tests on 61 crystals, our DFT code and VASP agreed within 0.05 eV on a centre and 1 point on a share nine times in ten, but another choice of orbitals often changes a share by 10 to 60% of itself, and typically moves a centre by 0.1 eV, or by 0.3 for an early metal's d and 0.7 for a metal's p."}, "notes": ["Our DFT code projects the states on free atoms' orbitals, made orthogonal by Löwdin's method, and our own script averages over energy, so counts and shares are approximate.", "A shell's centre is the mean energy of the middle 80% of its filled states, over all its element's atoms, and its marks are the means around their 10% and 90% points. Its count includes its share of the bonds, so a formally empty shell has one too.", "What a shell has below the lowest energy that is counted, as in the 2s bands of N, O and F, is left out, so its count can be short.", "Energies are from the Fermi level, and states are counted down to −12 eV, or −17 for Rb 4p. A shell may have gaps between its marks, so its centre is a mean and needn't be a level. Weight in a distant band can pull a mark far out, and the centre too.", "Densities of states are of both spins, and are converged to about 5%, except beside narrow peaks and in dips. Those at the Fermi level are averaged over about 0.1 eV, so beside a steep edge they take in its tail.", "The empty d shell of Rb isn't projected on, though those of Ca, Sr and Ba are. So the other atoms' figures take in part of that weight, and can read up to about a fifth higher than they would beside one of those three.", "The rest of the states lies in shells that aren't named, such as most elements' outer s, or in no orbital, as between the atoms. Most metals' empty p shells aren't projected on, so their neighbours' counts and shares take in part of that weight.", "These states are calculated without spin–orbit coupling, which would split Rb 4p.", "The remaining notes are on the crystal's structure and ground state.", "r²SCAN can give a metal moments that are too large, or that the real one lacks, and can choose the wrong order."], "caution": "The crystal's structure or ground state is in some doubt; see the notes after the results.", "structure": {"cell": {"a": 8.516, "b": 9.524, "c": 6.983, "beta": 109.77}, "sites": [["Rb", "4e", 0, 0.1054, 0.25], ["Mg", "4e", 0, 0.6675, 0.25], ["C", "8f", 0.2025, 0.394, 0.1968], ["O", "8f", 0.0874, 0.3319, 0.0559], ["O", "8f", 0.1588, 0.1678, 0.7161], ["O", "8f", 0.1795, 0.4828, 0.7528]], "relaxed_in": "r²SCAN", "starting_structure": "a calculated one from the Alexandria database"}, "values": {"filled_shells": {"Rb 4p": {"electrons_per_atom": 6.0, "centre_eV": -8.92, "lower_mark_eV": -9.1, "upper_mark_eV": -8.0}, "C 2p": {"electrons_per_atom": 1.3, "centre_eV": -6.08, "lower_mark_eV": -7.1, "upper_mark_eV": -5.6}, "O 2p": {"electrons_per_atom": 4.8, "centre_eV": -3.38, "lower_mark_eV": -7.5, "upper_mark_eV": -1.1}}, "states_at_the_fermi_level_per_eV_per_atom": 0.13, "mean_states_per_eV_per_atom_in_ranges_from_the_fermi_level": {"−1.5 to 0 eV": 0.35, "−0.3 to 0 eV": 0.22, "0 to 0.3 eV": 0.33, "0 to 1.5 eV": 0.067}, "shares_at_the_fermi_level_percent": {"O 2p": 99, "the rest": 1}, "states_at_the_fermi_level_per_eV_per_atom_of_its_element": {"C 2p": 0.001, "O 2p": 0.21}}, "ground_state": {"method": "r²SCAN", "program": "our DFT code", "energy_above_hull_meV_per_atom": 77, "magnetic_order": "ferromagnetic", "kind_of_order_is_decided_in_this_method": false}, "notes_on_the_results": {"notes": ["Within 1.5 eV of the Fermi level the density of states, per eV and atom and averaged over about 0.1 eV, is highest (1.16) at the lower end of that range. Within 1.5 eV of the Fermi level it is lowest (0.000) at the upper end of that range.", "The remaining notes are on the crystal's structure and ground state.", "The magnetic order is undecided, since a rougher run with opposed spins, which are slight within the atomic spheres, ended near or below parallel spins and wasn't followed up.", "The crystal's carriers and moments are those of holes in its anions' p bands. A functional without exact exchange spreads such holes too far, and so can a hybrid on the same symmetric structure. A real crystal would probably trap them, on single anions or in bonds between two, and not be a magnetic metal."]}, "run_times": {"this_property": ["Our DFT code, r²SCAN single point with density of states (20 atoms, 6×6×6 k-mesh, 1,210-point k-mesh for the density of states, spin-polarised): 3.1 min on 16 vCPUs (Intel Xeon)."]}}